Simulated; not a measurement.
{"formula": "AgPuCl6", "space_group": "R-3", "property": "orbital make-up of the electronic states", "method": {"name": "r²SCAN+U (U = 1 eV on Pu), with Löwdin's projections of the states", "program": "dft", "known_error": "We haven't tested it with a U on an f shell, and without a U another choice of orbitals often changes a share by 10 to 60% of itself, and typically moves a centre by 0.1 eV, or by 0.3 for an early metal's d and 0.7 for a metal's p."}, "notes": ["The DFT code projects the states on free atoms' orbitals, made orthogonal by Löwdin's method, and our own script averages over energy, so counts and shares are approximate.", "A shell's centre is the mean energy of the middle 80% of its filled states, over all its element's atoms, and its marks are the means around their 10% and 90% points. Its count includes its share of the bonds, so a formally empty shell has one too.", "Energies are from the valence-band top, and states are counted down to −12 eV, or −17 for Pu 6d and Cl 3p. A shell may have gaps between its marks, so its centre is a mean and needn't be a level. Weight in a distant band can pull a mark far out, and the centre too.", "The U lowers the filled states of the shell that it acts on and raises the empty ones, so these figures depend on its size.", "In reality the 5f states of Pu are much changed by spin–orbit coupling and by correlation, which are left out, so their figures are only a rough guide.", "The shares of the highest filled and the lowest empty state are means over any states that are degenerate with them. Those within 0.3 eV can differ, since a flatter band nearby can outweigh that state.", "The rest of the states lies in shells that aren't named, such as most elements' outer s, or in no orbital, as between the atoms. Most metals' empty p shells aren't projected on, so their neighbours' counts and shares take in part of that weight.", "The d shell of Pu is wide enough to take in part of the neighbours' states, so its weight in the filled states can be too high.", "The remaining notes are on the crystal's structure and ground state.", "r²SCAN+U can choose the wrong magnetic order, or give one to a crystal that really has none."], "caution": "The crystal's structure or ground state is in some doubt; see the notes after the results.", "values": {"filled_shells": {"Ag 4d": {"electrons_per_atom": 9.8, "centre_eV": -1.99, "lower_mark_eV": -3.5, "upper_mark_eV": -0.3}, "Pu 6d": {"electrons_per_atom": 2.4, "centre_eV": null, "lower_mark_eV": null, "upper_mark_eV": -1.7}, "Pu 5f": {"electrons_per_atom": 4.8, "centre_eV": -2.13, "lower_mark_eV": -2.9, "upper_mark_eV": -0.8}, "Cl 3p": {"electrons_per_atom": 5.3, "centre_eV": -2.04, "lower_mark_eV": -3.6, "upper_mark_eV": -0.7}}, "shares_within_0.3_eV_of_the_valence_band_top_percent": {"Cl 3p": 53, "Ag 4d": 35, "Pu 5f": 9, "Pu 6d": 1, "the rest": 2}, "shares_within_0.3_eV_of_the_conduction_band_bottom_percent": {"Pu 5f": 57, "Cl 3p": 35, "Ag 4d": 5, "the rest": 3}, "shares_of_the_highest_filled_state_percent": {"Cl 3p": 61, "Ag 4d": 37, "Pu 6d": 1, "the rest": 2}, "shares_of_the_lowest_empty_state_percent": {"Pu 5f": 63, "Cl 3p": 31, "Ag 4d": 1, "the rest": 5}}, "structure": {"cell": {"a": 6.508, "c": 17.973}, "sites": [["Ag", "3a", 0, 0, 0], ["Pu", "3b", 0, 0, 0.5], ["Cl", "18f", 0.0051, 0.3213, 0.5819]], "relaxed_in": "r²SCAN+U (U = 1 eV on Pu)", "starting_structure": "a calculated one from the Open Quantum Materials Database"}, "ground_state": {"method": "r²SCAN+U", "program": "dft", "energy_above_hull_meV_per_atom": 65, "magnetic_order": "antiferromagnetic"}, "notes_on_the_results": {"notes": ["Part of Pu 6d lies far down, among the s bands, which pull its lower mark down to −14.4 eV, and can pull its centre too, which comes out at −5.54 eV, so neither is given as a value.", "The remaining notes are on the crystal's structure and ground state.", "The ground state's moments on plutonium are the spins alone, without the orbital moments that spin–orbit coupling brings. The real moments on plutonium, and their order, may be quite different, or they may vanish.", "The electrons with a U may settle in several states, and this is the lowest that a search found in this cell."]}, "run_times": {"this_property": ["r²SCAN+U single point with density of states (16 atoms, 6×6×6 k-mesh, 10×10×10 k-mesh for the density of states, spin-polarised): 2.2 min on 16 vCPUs (Intel Xeon)."]}}